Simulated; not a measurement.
{"formula": "Hf4C2BiS", "space_group": "P-6m2", "property": "plasma frequency and Fermi velocity", "method": {"name": "r²SCAN", "program": "The DFT code and BoltzTraP2 26.3.1", "known_error": "In our tests on 28 metals, its plasma frequencies missed the measured ones by 13% in the median and were mostly too high, most of all in the magnets Fe and FeSn, at 1.7 and 2.6 times the measured."}, "notes": ["BoltzTraP2 interpolated the bands from 120 irreducible k-points. The sums over the Fermi surface are at 300 K, without spin–orbit coupling. The plasma frequency is Drude's, unscreened. All electrons are taken to have one mean free path λ, which isn't calculated. Correlations that make electrons heavier are left out."], "values": {"plasma_frequency_eV": 4.52, "rms_fermi_velocity_1e5_m_per_s": 6.72, "resistivity_times_mean_free_path_1e-16_ohm_m2": 17.1, "lowest_plasma_frequency_eV": 2.41, "highest_plasma_frequency_eV": 5.27, "resistivity_times_mean_free_path_along_best_axis_1e-16_ohm_m2": 12.8, "resistivity_times_mean_free_path_along_worst_axis_1e-16_ohm_m2": 50.6}, "structure": {"cell": {"a": 3.405, "c": 13.13}, "sites": [["Hf", "2g", 0, 0, 0.3626], ["Hf", "2h", "1/3", "2/3", 0.1823], ["C", "2i", "2/3", "1/3", 0.2722], ["Bi", "1a", 0, 0, 0], ["S", "1d", "1/3", "2/3", 0.5]], "relaxed_in": "r²SCAN", "starting_structure": "a calculated one from the Open Quantum Materials Database"}, "ground_state": {"method": "r²SCAN", "program": "dft", "energy_above_hull_meV_per_atom": 17, "magnetic_order": "none"}, "notes_on_the_results": {"notes": ["The plasma frequency is 5.27 eV in the ab plane and 2.41 along c, with a root mean square of 4.52. On their own k-mesh, these sums have 0.28 states per eV and atom at the Fermi level.", "The resistivity times λ is 12.8 × 10⁻¹⁶ Ω m² in the ab plane and 50.6 along c, with a harmonic mean of 17.1."]}, "run_times": {"this_property": ["r²SCAN single point with band energies, 2 runs (8 atoms, 432 k-points): 16 s (bands at 72 k-points) and 21 s (bands at 120 k-points) on 4 vCPUs (AMD EPYC).", "r²SCAN single point with band energies (8 atoms, 432 k-points, bands at 320 k-points): 20 s on 16 vCPUs (AMD EPYC).", "BoltzTraP2, band interpolation and Boltzmann transport, 2 runs (8 atoms, 6 bands): 7 s (72 irreducible k-points) and 7 s (120 irreducible k-points) on 4 vCPUs (AMD EPYC).", "Together these used 8.7 vCPU-minutes."]}}